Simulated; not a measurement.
{"formula": "Sc3CoGa3", "space_group": "C2/m", "property": "magnetic ground state among collinear orders", "method": {"name": "r²SCAN", "program": "dft", "known_error": "On metals of V to Ni other than oxides and halides in our tests, it told rightly whether a magnet has a net moment or is an antiferromagnet in 82 of 96, made strong magnets' net moments 14% too large on average, and gave moments to 13 of 22 that have no magnetic order. Its competing phases and elements may have used any of our builds. Put on one zero, their energies agreed within 0.13 meV per atom in nine of ten, but about one magnetic run in fifty ended in another state."}, "notes": ["The moments are spins alone, and a site's is that within a sphere whose radius is about 0.4 of its atom's shortest bond.", "A label such as Sc1 counts that element's sites, in the structure's order.", "r²SCAN puts the magnetic metals Cr, Fe and Co too low in energy beside many of their compounds, so one that has been made can seem unstable, most of all where that element is among its competing phases.", "Plain r²SCAN's moments in the antiferromagnetic metals that we tested were about right where the measured ones are large, but 1 to 2 μB too high where those are about 2 μB or less. Plain r²SCAN also gives moments, small or large, to many metals that have no magnetic order."], "caution": "Some of these results are doubtful; see the notes after them.", "structure": {"cell": {"a": 10.08, "b": 4.053, "c": 13.324, "beta": 110.1}, "sites": [["Sc", "4i", 0.0374, 0, 0.3856], ["Sc", "4i", 0.1007, 0, 0.9218], ["Sc", "4i", 0.2412, 0, 0.2318], ["Co", "4i", 0.2586, 0, 0.5937], ["Ga", "4i", 0.3631, 0, 0.4538], ["Ga", "4i", 0.3844, 0, 0.9233], ["Ga", "4i", 0.4646, 0, 0.7623]], "relaxed_in": "r²SCAN", "starting_structure": "a calculated one from the Alexandria database"}, "values": {"magnetic_order": "antiferromagnetic", "kind_of_order_is_decided_in_this_method": true, "net_moment_μB_per_formula_unit": 0.0, "site_moments_μB": {"Sc1": [0.05, -0.05], "Co": [1.24, -1.24]}, "list_of_orders": [{"order": "the ground state's order (spins opposed in half of the Co–Co pairs at 3.20 Å, none at 4.98 Å, all at 6.15 Å and all at 10.20 Å)", "energy_meV_per_magnetic_atom": -27}, {"order": "spins opposed in half of the Co–Co pairs at 3.20 Å, none at 4.98 Å, all at 6.15 Å and none at 10.20 Å", "energy_meV_per_magnetic_atom": -26}, {"order": "spins opposed in half of the Co–Co pairs at 3.20 Å, none at 4.98 Å, none at 6.15 Å and all at 10.20 Å", "energy_meV_per_magnetic_atom": -23}, {"order": "spins opposed in half of the Co–Co pairs at 3.20 Å, all at 4.98 Å, none at 6.15 Å and all at 10.20 Å", "energy_meV_per_magnetic_atom": -19.4}, {"order": "parallel spins", "energy_meV_per_magnetic_atom": 0}, {"order": "spins opposed in all of the Co–Co pairs at 3.20 Å, all at 4.98 Å, all at 6.15 Å and none at 10.20 Å", "energy_meV_per_magnetic_atom": 0.5}]}, "ground_state": {"method": "r²SCAN", "program": "dft", "energy_above_hull_meV_per_atom": 28}, "notes_on_the_results": {"notes": ["By their coarse meshes of k-points, the list's energies can be several meV off.", "Spins are opposed in half of the Co–Co pairs at 3.17 Å and in all at 4.05 Å. The spins form (110) layers 1.9 Å apart, two up and two down.", "This is the lowest state found from 20 collinear starts. The list's distances and energies, per Co, are from rougher runs with fewer k-points, on the structure relaxed from parallel spins. With the two compared states relaxed and with the full k-points, this state lies 30 meV per Co below parallel spins. The list leaves out further states, from −18.2 up.", "In its magnetic order, a distortion shifts atoms by up to 0.02 Å, which is averaged out in the structure that is given."]}}